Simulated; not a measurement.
{"formula": "Ba3Bi", "space_group": "P2_1/m", "property": "magnetic ground state among collinear orders", "method": {"name": "r²SCAN+rVV10", "program": "dft", "known_error": "On metals with no moment on V to Ni or in an f shell in our tests, it told rightly whether a magnet has a net moment or is an antiferromagnet in 4 of 7, gave moments to 7 of 18 that have no magnetic order, and made weak magnets' moments several times too large. Its competing phases and elements may have used any of our builds. Put on one zero, their energies agreed within 0.13 meV per atom in nine of ten, but about one magnetic run in fifty ended in another state."}, "notes": ["The moments are spins alone, and a site's is that within a sphere whose radius is about 0.4 of its atom's shortest bond.", "A label such as Ba1 counts that element's sites, in the structure's order.", "The values with spin–orbit coupling rest on a further run, with no atom moved and the spins started along c. All the others leave it out."], "caution": "Some of these results are doubtful; see the notes after them.", "structure": {"cell": {"a": 7.819, "b": 4.787, "c": 11.408, "beta": 99.28}, "sites": [["Ba", "2e", 0.0591, 0.25, 0.3322], ["Ba", "2e", 0.5841, 0.25, 0.3396], ["Ba", "2e", 0.7325, 0.25, 0.9388], ["Bi", "2e", 0.2227, 0.25, 0.8339]], "relaxed_in": "r²SCAN+rVV10", "starting_structure": "a calculated one from the Alexandria database"}, "values": {"magnetic_order": "ferromagnetic", "kind_of_order_is_decided_in_this_method": false, "net_moment_μB_per_formula_unit": 0.84, "magnetisation_T": 0.046, "site_moments_μB": {"Ba1": 0.05, "Ba2": 0.07, "Ba3": 0.11}, "spin_polarisation_at_fermi_level_percent": -34, "with_spin_orbit": {"net_spin_moment_μB_per_formula_unit": 0.88}, "without_it_on_the_same_k_points": {"net_spin_moment_μB_per_formula_unit": 0.88}, "list_of_orders": [{"order": "parallel spins", "energy_meV_per_magnetic_atom": 0}, {"order": "no moments", "energy_meV_per_magnetic_atom": 109}]}, "ground_state": {"method": "r²SCAN+rVV10", "program": "dft", "energy_above_hull_meV_per_atom": 90}, "notes_on_the_results": {"notes": ["A rougher run with slight opposed spins ended close enough in energy to parallel spins that those may not be the lowest, so the kind of order isn't decided.", "By their coarse meshes of k-points, the list's energies can be several meV off.", "The polarisation is averaged over about 0.1 eV, and is negative since it favours the minority spin.", "DFT often gives a metal weak moments that the real one lacks, so this one's may not be real.", "This is the lowest state found from seven collinear starts. The list's distances and energies, per magnetic atom, are from rougher runs with fewer k-points, on the structure relaxed from parallel spins. With the two compared states relaxed and with the full k-points, the best other state lies 94 meV per magnetic atom higher. Most of the moment lies outside the spheres of the atoms that count as magnetic, so these energies aren't couplings between those atoms' spins. One rougher run, whose opposed spins are slight within the atomic spheres, ended 7.8 meV per magnetic atom above parallel spins, and isn't counted among the other states. So parallel spins may lead by less or not at all. The atoms that count as magnetic here are 2/3 of the Ba."]}}